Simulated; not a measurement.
{"formula": "BaCu2F8", "space_group": "I-4", "property": "relaxed structure and formation energy", "method": {"name": "r²SCAN", "program": "dft", "known_error": "On oxides and halides in our tests, it missed measured formation enthalpies by 0.07 eV per atom and volumes by 1% on average. Its competing phases and elements may have used any of our builds. Put on one zero, their energies agreed within 0.13 meV per atom in nine of ten, but about one magnetic run in fifty ended in another state."}, "notes": ["A learned potential took the relaxation's first steps, and DFT finished it. No distortion of lower symmetry was looked for, except any that an order of spins or orbitals brings, so the crystal may be unstable against one.", "The hull is built from a list of measured and predicted phases of these elements, in the same method. Most of those were relaxed by a learned potential and then loosely by DFT, which in a few left the potential's cell as it was.", "In our tests the cohesive energies of 22 transition metals missed by 0.4 eV per atom on average, and a compound carries its elements' errors in proportion.", "A label such as Ba1 counts that element's sites, in the structure's order.", "The formation energy is relative to bcc Ba, fcc Cu and F₂ molecules.", "In our tests on oxides and fluorides of Cu or Ag that is beyond divalent, the gap in r²SCAN was typically 45 to 65% narrower than HSE06's, which may itself be too wide."], "caution": "Some of these results are doubtful; see the notes after them.", "structure": {"cell": {"a": 9.422, "c": 7.139}, "sites": [["Ba", "2a", 0, 0, 0], ["Ba", "2c", 0, 0.5, 0.25], ["Cu", "8g", 0.1611, 0.2127, 0.6198], ["F", "8g", 0.0139, 0.8211, 0.689], ["F", "8g", 0.0497, 0.7904, 0.2799], ["F", "8g", 0.1199, 0.6154, 0.9611], ["F", "8g", 0.1632, 0.2608, 0.0441]], "relaxed_in": "r²SCAN", "before_relaxation": {"source": "a guess, made by putting other elements into another crystal's structure, and relaxing or resizing it with learned potentials", "space_group": "I-4", "cell": {"a": 9.441, "c": 7.24}, "sites": [["Ba", "2a", 0, 0, 0], ["Ba", "2c", 0, 0.5, 0.25], ["Cu", "8g", 0.1621, 0.215, 0.6203], ["F", "8g", 0.013, 0.8104, 0.6914], ["F", "8g", 0.0502, 0.7971, 0.2808], ["F", "8g", 0.1187, 0.6234, 0.9687], ["F", "8g", 0.1607, 0.265, 0.05]]}}, "values": {"formation_energy_eV_per_atom": -2.331, "energy_above_hull_meV_per_atom": 63, "cohesive_energy_eV_per_atom": 3.86, "band_gap_eV": 1.94, "gap_is_direct": false, "least_direct_gap_eV": 1.97, "density_g_per_cm3": 4.36, "volume_Å3_per_atom": 14.41, "magnetic_order": "none", "dimensions_of_bonding": 3, "is_polar": false, "nearest_neighbours_Å": {"Cu–F": 1.73, "Ba–F": 2.59}, "neighbours": {"Ba1": "12 F (4 at 2.79, 4 at 2.85 and 4 at 2.92 Å) [distorted BaF₁₂ cuboctahedron]", "Ba2": "12 F (4 at 2.59, 4 at 2.78 and 4 at 3.10 Å)", "Cu": "4 F (1 at 1.73, 2 at 1.75 and 1 at 1.76 Å) [CuF₄ square]", "F1 and F3": "1 Cu at 1.73 to 1.75 Å and 1 Ba at 2.59 to 2.79 Å", "F2 and F4": "1 Cu at 1.75 to 1.76 Å and 2 Ba at 2.78 to 3.10 Å"}, "shortest_distances_of_other_pairs_Å": {"Ba–Cu": 3.7, "Cu–Cu": 3.95}, "lowest_mixture_of_other_formulas": [{"formula": "Ba3Cu2F12", "space_group": "Pnnm", "share_of_atoms": 0.515, "formation_energy_eV_per_atom": -3.083, "structure_is_by_analogy": true}, {"formula": "CuF3", "space_group": "R-3c", "share_of_atoms": 0.485, "formation_energy_eV_per_atom": -1.662, "structure_is_from": "our own calculations"}], "energy_above_that_mixture_meV_per_atom": 63}, "notes_on_the_results": {"notes": ["Through its 12 F, each Ba shares edges with 4 Ba and 4 Cu, and corners with 4 Cu. Through its 4 F, Cu shares edges with 2 Ba, and corners with 2 Ba.", "Learned potentials relaxed some other structures of this formula and put them higher, and DFT didn't calculate them, so one may still be lower.", "No moments survive from a start with parallel spins.", "The band gap is indirect, from the zone-boundary point k = (1, 0, 0) to a point near k = (0.28, 0.47, 0). The least direct gap lies at the zone-boundary point k = (0.5, 0, 0.5). Here k is in the reciprocal axes of the conventional cell."]}, "run_times": {"relaxation_and_ground_state": ["The learned potential PET-MAD, first guess at the structure, which DFT may not use (22 atoms): 11 s on 4 vCPUs (AMD EPYC).", "r²SCAN single point (22 atoms, 32 k-points, spin-polarised): 23 s on 4 vCPUs (AMD EPYC).", "r²SCAN single point (22 atoms, 160 k-points): 14 s on 16 vCPUs (AMD EPYC).", "r²SCAN relaxation (22 atoms, 32 k-points, 5 steps): 10 s on 16 vCPUs (AMD EPYC).", "r²SCAN single point with band energies, 2 runs (22 atoms, 32 k-points): 11 s (bands at 44 k-points) and 19 s (bands at 63 k-points) on 16 vCPUs (AMD EPYC).", "Together these used 17 vCPU-minutes."]}}